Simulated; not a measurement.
{"formula": "Ca3PdAl3", "space_group": "C2/m", "property": "Bader charges", "method": {"name": "r²SCAN, with Bader's analysis of the density", "program": "our DFT code", "known_error": "In our tests on over 100 crystals, our DFT code's and VASP's mean charges of an element differed by 0.01 e in the median, and by about 0.3 e at most, in perchlorates, where our DFT code's match a calculation with all the electrons."}, "notes": ["Sites are numbered by element in the order of the structure's list, and are given only where an element's atoms differ by 0.05 e or more.", "A Bader charge is not an oxidation state: in a salt it's usually smaller, and in an alloy it also counts how the atoms share the space.", "Our own script averages the atoms' charges, and gives any maximum of the density on a bond between two like atoms of a non-metal or metalloid to those atoms.", "Electrons between the atoms, as in an electride, count as an atom's unless the density has a maximum there."], "values": {"mean_charges_e": {"Ca": 1.33, "Pd": -2.65, "Al": -0.45}, "charges_of_unlike_sites_e": {"Al1": 0.78, "Al2": -1.34, "Al3": -0.78}, "mean_basin_volumes_Å3": {"Ca": 15.9, "Pd": 36.1, "Al": 30.3}}, "structure": {"cell": {"a": 11.526, "b": 4.123, "c": 15.475, "beta": 108.1}, "sites": [["Ca", "4i", 0.0089, 0, 0.3864], ["Ca", "4i", 0.1177, 0, 0.9227], ["Ca", "4i", 0.2467, 0, 0.2346], ["Pd", "4i", 0.2775, 0, 0.6193], ["Al", "4i", 0.3146, 0, 0.4631], ["Al", "4i", 0.4031, 0, 0.9224], ["Al", "4i", 0.4638, 0, 0.7655]], "relaxed_in": "r²SCAN", "starting_structure": "a calculated one from the Alexandria database"}, "ground_state": {"method": "r²SCAN", "program": "our DFT code", "energy_above_hull_meV_per_atom": 66, "magnetic_order": "none"}, "run_times": {"this_property": ["Our DFT code, r²SCAN single point with Bader charges (14 atoms, 288 k-points): 11 s on 16 vCPUs (AMD EPYC)."]}}